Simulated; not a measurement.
{"formula": "Pb3Zr2TiO9", "space_group": "Cm", "property": "lattice thermal conductivity", "of": {"temperature_K": 300}, "method": {"name": "harmonic phonons by finite displacements in r²SCAN", "program": "Our DFT code for the forces and phonopy 4.13 for the interpolation, with our own scripts for the force constants and sums", "known_error": "In our tests of r²SCAN, 11 of 136 crystals with a measured structure had an imaginary mode, and in 7 crystals whose lowest mode was at 20i to 73i cm⁻¹, VASP's lay within 9 cm⁻¹ of it."}, "notes": ["Wavevectors q are in the reciprocal axes of the conventional cell.", "The vibrations are calculated without spin–orbit coupling, which can shift them with such heavy atoms.", "The remaining notes are on the crystal's structure and ground state.", "In a wide-gap oxide of Ti, V, Nb, Ta, Mo or W, the gap in r²SCAN is typically 0 to 15% below the measured edge of absorption, by our tests.", "With spin–orbit coupling a gap in r²SCAN is usually too narrow, so it needn't be nearer the real one than the gap without."], "caution": "Some of these results are doubtful; see the notes after them.", "values": {"conductivity_W_per_m_K": null}, "structure": {"cell": {"a": 5.96, "b": 5.84, "c": 12.179, "beta": 90.65}, "sites": [["Pb", "2a", 0, 0, 0], ["Pb", "2a", 0.0036, 0, 0.3425], ["Pb", "2a", 0.0024, 0, 0.6864], ["Zr", "2a", 0.4472, 0, 0.1843], ["Zr", "2a", 0.4486, 0, 0.5276], ["Ti", "2a", 0.4715, 0, 0.8564], ["O", "2a", 0.3997, 0, 0.0159], ["O", "2a", 0.403, 0, 0.7053], ["O", "2a", 0.4046, 0, 0.3602], ["O", "4b", 0.1586, 0.2517, 0.8633], ["O", "4b", 0.1656, 0.2363, 0.1965], ["O", "4b", 0.1679, 0.2369, 0.5393]], "relaxed_in": "r²SCAN", "starting_structure": "a calculated one from the Materials Project"}, "ground_state": {"method": "r²SCAN", "program": "our DFT code", "energy_above_hull_meV_per_atom": 32, "magnetic_order": "none"}, "notes_on_the_results": {"notes": ["No conductivity was calculated, since the Boltzmann equation needs every phonon to be real.", "There are imaginary modes at 2 of the 6 wavevectors that were calculated. The lowest calculated mode is 49i cm⁻¹ at q = (1, 0, 1/2). It has 99% of its kinetic energy on O. O moves furthest. So the crystal would distort at 0 K, unless zero-point motion prevents it. Heat can make such a structure stable, which harmonic phonons can't show."]}, "run_times": {"this_property": ["Our DFT code, r²SCAN single point (15 atoms, 120 k-points): 26 s on 4 vCPUs (AMD EPYC).", "Our DFT code, r²SCAN single point, 229 runs: from 10 s (15 atoms, 120 k-points) to 42 s (30 atoms, 60 k-points) on 16 vCPUs (AMD EPYC), summing to 94 min.", "Our DFT code, r²SCAN DFPT permittivity and Born charges with their ground state (15 atoms, 50 k-points, further k-points of its own for the field's response): 29 s on 16 vCPUs (AMD EPYC).", "phonopy, phonon spectrum and thermal properties from given force constants (15 atoms): 4 s on 4 vCPUs (AMD EPYC).", "phonopy, phonon density of states from given force constants (15 atoms): 2 s on 4 vCPUs (AMD EPYC).", "Together these used 25 vCPU-hours."]}}